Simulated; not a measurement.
{"formula": "WAlSi", "space_group": "Fdd2", "property": "plasma frequency and Fermi velocity", "method": {"name": "r²SCAN", "program": "The DFT code and BoltzTraP2 26.3.1", "known_error": "In our tests on 28 metals, its plasma frequencies missed the measured ones by 13% in the median and were mostly too high, most of all in the magnets Fe and FeSn, at 1.7 and 2.6 times the measured."}, "notes": ["BoltzTraP2 interpolated the bands from 428 irreducible k-points. The sums over the Fermi surface are at 300 K, without spin–orbit coupling. The plasma frequency is Drude's, unscreened. All electrons are taken to have one mean free path λ, which isn't calculated. Correlations that make electrons heavier are left out."], "caution": "The crystal's structure or ground state is in some doubt; see the notes after the results.", "structure": {"cell": {"a": 4.732, "b": 8.735, "c": 8.228}, "sites": [["W", "8a", 0, 0, 0], ["Al", "8a", 0, 0, 0.3406], ["Si", "8a", 0, 0, 0.6624]], "relaxed_in": "r²SCAN", "starting_structure": "a calculated one from the Alexandria database"}, "values": {"plasma_frequency_eV": 3.56, "rms_fermi_velocity_1e5_m_per_s": 4.07, "resistivity_times_mean_free_path_1e-16_ohm_m2": 16.4, "lowest_plasma_frequency_eV": 3.21, "highest_plasma_frequency_eV": 3.77, "resistivity_times_mean_free_path_along_best_axis_1e-16_ohm_m2": 14.5, "resistivity_times_mean_free_path_along_worst_axis_1e-16_ohm_m2": 19.5}, "ground_state": {"method": "r²SCAN", "program": "dft", "energy_above_hull_meV_per_atom": 21, "magnetic_order": "none"}, "notes_on_the_results": {"notes": ["The plasma frequency is 3.77 eV along a, 3.66 along b and 3.21 along c, with a root mean square of 3.56. On their own k-mesh, these sums have 0.41 states per eV and atom at the Fermi level.", "The resistivity times λ is 14.5 × 10⁻¹⁶ Ω m² along a, 15.9 along b and 19.5 along c, with a harmonic mean of 16.4.", "The remaining notes are on the crystal's structure and ground state.", "Another structure of this formula, one built by analogy with a form of MoAlGe, in space group P3_212, lies 21 meV per atom below the crystal."]}, "run_times": {"this_property": ["r²SCAN single point with band energies, 2 runs (6 atoms, 500 k-points): 17 s (bands at 160 k-points) and 22 s (bands at 320 k-points) on 4 vCPUs (AMD EPYC).", "r²SCAN single point with band energies (6 atoms, 500 k-points, bands at 428 k-points): 7 s on 16 vCPUs (AMD EPYC).", "BoltzTraP2, band interpolation and Boltzmann transport, 2 runs (6 atoms, 2 bands): 4 s (160 irreducible k-points) and 4 s (428 irreducible k-points) on 4 vCPUs (AMD EPYC).", "Together these used 5.0 vCPU-minutes."]}}